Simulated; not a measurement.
{"material": "amorphous La₁O₀.₉₁N₀.₃₉ on GaN", "family": "amorphous insulators on GaN and silicon carbide", "design": {"channel": "GaN", "host": "La", "guest": null, "share": 0.3, "nitrogen": 0.3}, "what": "one cell of amorphous La₁O₀.₉₁N₀.₃₉", "formula": "La40N16O36", "method": "Quenched from the melt with the learned potential PET-MAD, which also gave the vibrations, and relaxed with its cell in r²SCAN (our DFT code). The gap with vibrations is from one snapshot, so its difference from the gap at rest is noisy. A gap is at Γ. It passes over one filled level for every 20 anions, and up to as many empty ones that are spread over fewer than ten atoms. The optical permittivity is from r²SCAN in VASP.", "check_against_measurements": {"summary": "Barriers for holes were compared with 18 photoemission values from three groups, mostly of simple oxides on GaN. A change of insulator within one group's values was 0.63 eV off, against 1.03 eV for predicting no change, but among the metal oxides alone it was hardly better than predicting no change. Barriers for electrons failed the same check (1.6 eV off, no better than no change), and oxynitrides, the interface's own dipole and the other properties are unchecked.", "properties": {"barrier for holes": {"bar": "missed, with an error in a change of 0.63 eV, where 0.5 was allowed and predicting no change gives 1.03", "least_change_taken_as_resolved": "0.65 eV"}}, "failed": {"barrier for electrons": "an error in a change of 1.63 eV, against a bar of 0.50 and 1.60 for predicting no change"}}, "known_limit": "Against 12 measured cases on GaN and SiC, ten of this method's conduction edges were within about 0.8 eV, as often high as low. MgO's was about 3 eV too low, and that of an oxide of Al and Ti 1.5 eV too high. So a change in the barrier for electrons between insulators was no better than predicting none.", "caveats": ["By our own rule, a cell is partly crystallised if its cations' strongest Bragg peak is over half a perfect crystal's. Glassy ones have 0.15 to 0.4 of it, and some lie between.", "The hybrid's gaps of these glasses can miss those of real films by about 2 eV either way. Silica's is 9.9 eV against a measured 8.9 (Afanas'ev and Stesmans, 2000), and MgO's barriers on GaN are 2.3 eV for holes and 0.1 for electrons, against a measured 1.2 and 2.8 (Supardan and colleagues, 2019)."], "quench_ps": 14.1, "partly_crystallised": false, "density_g_cm3": 5.769, "optical_permittivity_zz": 5.119, "gap_ev": {"r2scan": 1.906, "hse06": 2.563, "dielectric_dependent_pbe0": 2.924, "dielectric_dependent_pbe0_with_vibrations": 2.735}, "cations": {"La": {"anions_around": 5.45, "median_bond_angstrom": 2.448}}, "largest_force_left_ev_angstrom": 0.048, "structure_from_learned_potential": {"lattice_angstrom": [[12.223, 0.0, 0.0], [0.0, 12.223, 0.0], [0.0, 0.0, 12.223]], "sites_fractional": [["O", 0.3446, 0.1711, 0.6578], ["La", 0.1104, 0.8601, 0.5354], ["La", 0.3747, 0.8648, 0.4986], ["La", 0.0166, 0.2273, 0.9496], ["O", 0.8699, 0.5575, 0.091], ["La", 0.9519, 0.7006, 0.195], ["La", 0.1744, 0.6096, 0.0245], ["La", 0.6346, 0.8188, 0.3865], ["N", 0.6811, 0.0137, 0.282], ["La", 0.677, 0.7316, 0.8665], ["O", 0.5327, 0.4883, 0.232], ["N", 0.2874, 0.7871, 0.9233], ["O", 0.0699, 0.6848, 0.6053], ["La", 0.5332, 0.3623, 0.0824], ["La", 0.1561, 0.5565, 0.4519], ["O", 0.5103, 0.4557, 0.6394], ["O", 0.9236, 0.888, 0.5577], ["O", 0.2992, 0.6661, 0.1699], ["N", 0.0863, 0.7682, 0.0835], ["La", 0.9644, 0.2388, 0.4658], ["La", 0.1371, 0.091, 0.2928], ["O", 0.7739, 0.4624, 0.2933], ["O", 0.9123, 0.0808, 0.8925], ["La", 0.658, 0.8903, 0.1339], ["O", 0.0785, 0.9381, 0.7489], ["N", 0.9384, 0.0927, 0.3299], ["O", 0.5284, 0.9722, 0.4619], ["La", 0.4124, 0.6199, 0.3211], ["O", 0.3703, 0.5261, 0.9642], ["O", 0.0058, 0.5567, 0.3208], ["La", 0.4163, 0.8721, 0.818], ["O", 0.2877, 0.8377, 0.6601], ["O", 0.2288, 0.963, 0.4092], ["N", 0.5148, 0.697, 0.7755], ["O", 0.39, 0.3496, 0.7942], ["La", 0.4911, 0.1945, 0.7737], ["La", 0.7525, 0.1924, 0.9108], ["N", 0.1321, 0.4104, 0.0855], ["O", 0.1281, 0.2911, 0.7958], ["O", 0.6247, 0.5842, 0.9964], ["La", 0.1232, 0.9084, 0.9523], ["La", 0.7809, 0.1759, 0.2395], ["N", 0.6273, 0.3434, 0.9051], ["N", 0.0962, 0.2911, 0.3223], ["La", 0.3569, 0.3623, 0.5834], ["La", 0.1821, 0.1159, 0.7283], ["La", 0.6544, 0.1132, 0.5219], ["O", 0.7558, 0.5711, 0.7598], ["O", 0.6983, 0.4769, 0.5187], ["La", 0.2023, 0.8214, 0.2401], ["La", 0.255, 0.37, 0.9234], ["La", 0.8492, 0.5489, 0.4372], ["O", 0.313, 0.1646, 0.243], ["La", 0.9103, 0.0088, 0.7173], ["La", 0.3279, 0.0938, 0.0433], ["La", 0.4393, 0.6985, 0.0369], ["O", 0.924, 0.4196, 0.5622], ["N", 0.7827, 0.7796, 0.2365], ["La", 0.7979, 0.4618, 0.9413], ["O", 0.4444, 0.0591, 0.8868], ["La", 0.6877, 0.6015, 0.1798], ["La", 0.5915, 0.6234, 0.6005], ["La", 0.4828, 0.1105, 0.3177], ["La", 0.8813, 0.7209, 0.6565], ["La", 0.6134, 0.3746, 0.381], ["La", 0.8737, 0.9233, 0.3682], ["La", 0.7536, 0.3698, 0.6707], ["O", 0.5901, 0.2475, 0.2226], ["N", 0.1819, 0.1071, 0.9301], ["O", 0.035, 0.8296, 0.3399], ["La", 0.2381, 0.6552, 0.7264], ["O", 0.1301, 0.5557, 0.8439], ["N", 0.5444, 0.7521, 0.2107], ["La", 0.2569, 0.3498, 0.2342], ["N", 0.5211, 0.2242, 0.4636], ["N", 0.2155, 0.4889, 0.6228], ["O", 0.3156, 0.4601, 0.392], ["O", 0.6863, 0.1767, 0.7053], ["La", 0.9699, 0.4019, 0.1935], ["O", 0.0209, 0.1341, 0.6122], ["N", 0.879, 0.3367, 0.8185], ["O", 0.8141, 0.8394, 0.7735], ["O", 0.5594, 0.8428, 0.968], ["La", 0.5105, 0.4945, 0.832], ["O", 0.7563, 0.7096, 0.5125], ["O", 0.7649, 0.2437, 0.4322], ["La", 0.0447, 0.4339, 0.7172], ["O", 0.3677, 0.2847, 0.0537], ["O", 0.2506, 0.7213, 0.416], ["N", 0.4969, 0.7173, 0.4648], ["N", 0.8513, 0.2739, 0.0658], ["O", 0.1977, 0.9815, 0.1371]]}, "structure_after_r2scan": {"lattice_angstrom": [[12.346, 0.453, -0.381], [0.453, 12.116, -0.058], [-0.381, -0.058, 12.26]], "sites_fractional": [["O", 0.306, 0.2306, 0.6058], ["La", 0.0821, 0.9144, 0.5305], ["La", 0.3717, 0.8675, 0.5095], ["La", 0.0507, 0.229, 0.9527], ["O", 0.8586, 0.5418, 0.092], ["La", 0.9516, 0.6831, 0.1841], ["La", 0.1696, 0.6136, 0.0061], ["La", 0.6298, 0.8077, 0.3943], ["N", 0.6926, 0.9996, 0.2926], ["La", 0.6562, 0.7796, 0.8675], ["O", 0.5414, 0.4825, 0.2447], ["N", 0.2568, 0.7591, 0.9072], ["O", 0.0317, 0.7257, 0.5651], ["La", 0.5497, 0.3546, 0.0952], ["La", 0.1396, 0.6096, 0.4448], ["O", 0.5127, 0.4708, 0.6427], ["O", 0.8555, 0.9332, 0.5574], ["O", 0.2986, 0.6638, 0.1616], ["N", 0.0778, 0.7619, 0.0785], ["La", 0.9879, 0.2178, 0.4765], ["La", 0.133, 0.087, 0.2775], ["O", 0.7839, 0.4428, 0.3043], ["O", 0.9642, 0.0658, 0.9142], ["La", 0.6463, 0.8842, 0.1413], ["O", 0.0237, 0.8667, 0.758], ["N", 0.9571, 0.0596, 0.3547], ["O", 0.5282, 0.9663, 0.4637], ["La", 0.4117, 0.616, 0.3248], ["O", 0.406, 0.4889, 0.9889], ["O", 0.0033, 0.5441, 0.319], ["La", 0.3818, 0.8747, 0.8116], ["O", 0.2425, 0.8719, 0.6472], ["O", 0.2166, 0.9656, 0.411], ["N", 0.5109, 0.7282, 0.769], ["O", 0.4117, 0.3399, 0.7881], ["La", 0.4854, 0.1922, 0.6751], ["La", 0.7747, 0.2199, 0.9272], ["N", 0.1373, 0.3705, 0.0764], ["O", 0.1518, 0.2901, 0.806], ["O", 0.6261, 0.6374, 0.9977], ["La", 0.1075, 0.9114, 0.9542], ["La", 0.7951, 0.1597, 0.2568], ["N", 0.6588, 0.3841, 0.9289], ["N", 0.086, 0.2753, 0.3219], ["La", 0.3388, 0.4151, 0.5825], ["La", 0.2207, 0.1194, 0.7177], ["La", 0.6953, 0.0743, 0.5254], ["O", 0.7558, 0.6329, 0.771], ["O", 0.713, 0.4718, 0.534], ["La", 0.1937, 0.8164, 0.2367], ["La", 0.3002, 0.3356, 0.9331], ["La", 0.86, 0.5363, 0.4487], ["O", 0.3157, 0.1596, 0.2472], ["La", 0.9006, 0.0226, 0.7431], ["La", 0.3498, 0.0578, 0.0602], ["La", 0.4339, 0.7044, 0.0422], ["O", 0.9359, 0.3945, 0.5735], ["N", 0.7798, 0.7603, 0.2314], ["La", 0.8087, 0.5037, 0.9136], ["O", 0.4093, 0.0359, 0.7138], ["La", 0.6867, 0.5928, 0.1796], ["La", 0.6041, 0.6269, 0.6144], ["La", 0.4925, 0.1154, 0.3345], ["La", 0.8723, 0.7575, 0.6714], ["La", 0.6263, 0.3666, 0.3969], ["La", 0.8717, 0.8923, 0.3655], ["La", 0.7777, 0.3343, 0.6554], ["O", 0.6065, 0.241, 0.2465], ["N", 0.2329, 0.0816, 0.9166], ["O", 0.0371, 0.7911, 0.3312], ["La", 0.1644, 0.7064, 0.7289], ["O", 0.0578, 0.5939, 0.8326], ["N", 0.5365, 0.755, 0.2119], ["La", 0.2386, 0.3444, 0.2525], ["N", 0.5468, 0.2168, 0.4878], ["N", 0.1898, 0.529, 0.6276], ["O", 0.2972, 0.4771, 0.394], ["O", 0.7242, 0.1567, 0.7003], ["La", 0.9568, 0.3842, 0.1904], ["O", 0.0479, 0.0903, 0.62], ["N", 0.8896, 0.333, 0.8324], ["O", 0.7776, 0.8845, 0.7776], ["O", 0.4938, 0.8889, 0.9869], ["La", 0.5128, 0.4966, 0.8364], ["O", 0.7629, 0.7018, 0.5125], ["O", 0.7891, 0.2278, 0.4665], ["La", 0.0568, 0.4377, 0.7239], ["O", 0.4223, 0.2346, 0.0463], ["O", 0.269, 0.7317, 0.405], ["N", 0.5019, 0.7132, 0.4684], ["N", 0.8648, 0.2373, 0.0971], ["O", 0.1996, 0.9743, 0.1274]]}, "run_times": ["r²SCAN and HSE06 on the channel's crystal in our DFT code (4 atoms): 11 s on 16 vCPUs (Intel Xeon).", "melt, quench and vibrations of the glass with PET-MAD, 6 runs (92 atoms): 809 to 1,671 s each on 4 vCPUs (AMD EPYC, Intel Xeon).", "r²SCAN relaxation of the glass in our DFT code, 6 runs (92 atoms): 412 to 1,314 s each on 16 vCPUs (AMD EPYC).", "levels of the glass in our DFT code, once with HSE06 and twice with dielectric-dependent PBE0, 6 runs (92 atoms): 327 to 481 s each on 16 vCPUs (AMD EPYC).", "melt and quench of the insulator on the channel with PET-MAD, 10 runs (275 atoms): 1,224 to 1,689 s each on 16 vCPUs (AMD EPYC).", "r²SCAN relaxation of the stack in our DFT code, 10 runs (365 atoms): 726 to 2,485 s each on 16 vCPUs (AMD EPYC, Intel Xeon)."]}